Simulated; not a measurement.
{"formula": "CaPt2Si2", "space_group": "P4/nmm", "property": "relaxed structure and formation energy", "method": {"name": "r²SCAN", "program": "our DFT code", "known_error": "On alloys and other crystals with few anions or none in our tests, it missed measured formation enthalpies by 0.05 eV per atom and volumes by 1.5% on average. Its competing phases and elements may have used any of our builds. Put on one zero, their energies agreed within 0.13 meV per atom in nine of ten, but about one magnetic run in fifty ended in another state."}, "notes": ["A learned potential took the relaxation's first steps, and DFT finished it. No distortion of lower symmetry was looked for, except any that an order of spins or orbitals brings, so the crystal may be unstable against one.", "The values with spin–orbit coupling rest on a further run, with no atom moved. All the others leave it out. In our tests on six compounds, our DFT code and VASP differed by 0.01 eV per atom on average in the coupling's effect on the formation energy.", "The hull is built from a list of measured and predicted phases of these elements, in the same method. Most of those were relaxed by a learned potential and then loosely by DFT, which in a few left the potential's cell as it was.", "In our tests the cohesive energies of 22 transition metals missed by 0.4 eV per atom on average, and a compound carries its elements' errors in proportion.", "The states at the Fermi level are averaged over about 0.1 eV.", "A label such as Pt1 counts that element's sites, in the structure's order.", "The formation energy is relative to fcc Ca, fcc Pt and diamond Si."], "caution": "Some of these results are doubtful; see the notes after them.", "values": {"formation_energy_eV_per_atom": -1.013, "energy_above_hull_meV_per_atom": 0, "cohesive_energy_eV_per_atom": 5.57, "band_gap_eV": 0.0, "states_at_fermi_level_per_eV_per_atom": 0.41, "unenhanced_sommerfeld_coefficient_mJ_per_K2_per_mol_of_atoms": 0.96, "density_g_per_cm3": 9.3, "volume_Å3_per_atom": 17.37, "magnetic_order": "none", "formation_energy_with_spin_orbit_eV_per_atom": -1.001, "band_gap_with_spin_orbit_eV": 0.0, "states_at_fermi_level_with_spin_orbit_per_eV_per_atom": 0.42, "dimensions_of_bonding": 3, "is_polar": false, "nearest_neighbours_Å": {"Pt–Si": 2.41, "Ca–Pt": 3.18}, "neighbours": {"Ca": "8 Pt (4 at 3.18 and 4 at 3.28 Å) and 8 Si (4 at 3.20 and 4 at 3.21 Å) [1 more Si at 3.84 Å]", "Pt1": "4 Si at 2.46 Å, 4 Pt at 2.96 Å and 4 Ca at 3.28 Å", "Pt2": "5 Si (1 at 2.41 and 4 at 2.44 Å) and 4 Ca at 3.18 Å", "Si1": "4 Pt at 2.44 Å, 4 Si at 2.96 Å and 4 Ca at 3.21 Å", "Si2": "5 Pt (1 at 2.41 and 4 at 2.46 Å) and 4 Ca at 3.20 Å [1 more Ca at 3.84 Å]"}, "lowest_mixture_of_other_formulas": [{"formula": "CaPt3Si2", "space_group": "C2/m", "share_of_atoms": 0.436, "formation_energy_eV_per_atom": -0.988, "structure_is_by_analogy": true}, {"formula": "Ca2Pt3Si5", "space_group": "Ibam", "share_of_atoms": 0.364, "formation_energy_eV_per_atom": -0.881, "structure_is_from": "the Materials Project"}, {"formula": "Ca3Pt4Si4", "space_group": "Immm", "share_of_atoms": 0.2, "formation_energy_eV_per_atom": -1.027, "structure_is_from": "Alexandria"}], "energy_above_that_mixture_meV_per_atom": -56}, "structure": {"origin_choice": 2, "cell": {"a": 4.181, "c": 9.94}, "sites": [["Ca", "2c", 0.25, 0.25, 0.2549], ["Pt", "2a", 0.75, 0.25, 0], ["Pt", "2c", 0.25, 0.25, 0.6264], ["Si", "2b", 0.75, 0.25, 0.5], ["Si", "2c", 0.25, 0.25, 0.8686]], "relaxed_in": "r²SCAN", "before_relaxation": {"source": "a calculated one from the Open Quantum Materials Database", "space_group": "P4/nmm", "origin_choice": 2, "cell": {"a": 4.214, "c": 9.973}, "sites": [["Ca", "2c", 0.25, 0.25, 0.2543], ["Pt", "2a", 0.75, 0.25, 0], ["Pt", "2c", 0.25, 0.25, 0.6262], ["Si", "2b", 0.75, 0.25, 0.5], ["Si", "2c", 0.25, 0.25, 0.869]]}}, "notes_on_the_results": {"notes": ["In a separate calculation of its elastic constants at 0 K, a strain lowered the structure's energy, so it came out mechanically unstable. These values are for it undistorted.", "Another structure of this formula, one built by analogy with a form of CaPt₂Ge₂, in space group P2_1/c, lies 1 meV per atom above the crystal, which counts as a tie, and has nearly the same volume.", "The relaxed crystal is itself among the listed phases, one built by analogy with a form of CaPt₂Ge₂.", "No lower state came from starting with parallel or opposed spins."]}, "run_times": {"relaxation_and_ground_state": ["The learned potential PET-MAD, first guess at the structure, which DFT may not use (10 atoms): 10 s on 4 vCPUs (AMD EPYC).", "Our DFT code, r²SCAN single point, 10 runs: from 10 s (10 atoms, 200 k-points, light settings) to 34 s (20 atoms, 98 k-points, spin-polarised, light settings) on 4 vCPUs (AMD EPYC), summing to 2.6 min.", "Our DFT code, r²SCAN single point, 2 runs (20 atoms, spin-polarised, light settings): 14 s (100 k-points) and 17 s (108 k-points) on 16 vCPUs (AMD EPYC).", "Our DFT code, r²SCAN relaxation (10 atoms, 256 k-points, 5 steps): 9 s on 16 vCPUs (AMD EPYC).", "Our DFT code, r²SCAN single point with band energies (10 atoms, 256 k-points, bands at 126 k-points): 11 s on 16 vCPUs (AMD EPYC).", "Our DFT code, r²SCAN single point with density of states (10 atoms, 147 k-points, 1,176-point k-mesh for the density of states): 21 s on 4 vCPUs (AMD EPYC).", "Our DFT code, r²SCAN+SOC single point with density of states (10 atoms, 147 k-points, 1,176-point k-mesh for the density of states): 21 s on 16 vCPUs (AMD EPYC).", "Together these used 32 vCPU-minutes."]}}